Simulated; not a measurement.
{"formula": "LaTeF", "space_group": "P6_3/mmc", "property": "band gap", "method": {"name": "HSE06, without phonons or spin–orbit coupling, but for the values that name the coupling", "program": "dft", "known_error": "In our tests on 150 semiconductors to which it gave 1 to 4 eV, HSE06 missed the measured gap by 0.3 eV on average, and was up to about 1 eV too narrow in ionic ones."}, "notes": ["The change that spin–orbit coupling makes to the gap is from HSE06 made self-consistent with it.", "In our tests on 16 gaps under 4 eV, HSE06 with the coupling was 0.2 eV narrower than measured on average, and it can be 1 eV narrower in an ionic crystal."], "structure": {"cell": {"a": 4.312, "c": 9.073}, "sites": [["La", "2c", "1/3", "2/3", 0.25], ["Te", "2a", 0, 0, 0], ["F", "2d", "1/3", "2/3", 0.75]], "relaxed_in": "r²SCAN", "starting_structure": "a calculated one, made by putting other elements into a structure from the Materials Project or the Crystallography Open Database and relaxing it with the learned potential PET-OMat"}, "values": {"band_gap_eV": 1.65, "gap_type": "direct", "valence_top_at": "Γ", "conduction_bottom_at": "Γ", "least_direct_gap_eV": 1.65, "band_gap_with_spin_orbit_eV": 1.35, "least_direct_gap_with_spin_orbit_eV": 1.35}, "ground_state": {"method": "r²SCAN", "program": "dft", "energy_above_hull_meV_per_atom": 9, "band_gap_eV": 1.27, "band_gap_with_spin_orbit_eV": 1.01, "magnetic_order": "none"}, "notes_on_the_results": {"notes": ["The remaining notes are on the crystal's structure and ground state.", "The crystal lies 9 meV per atom above another structure of this formula, one from OQMD in space group P-6m2."]}, "run_times": {"this_property": ["HSE06 single point with band energies (6 atoms, 147 k-points, bands at 1 k-point): 20 s on 16 vCPUs (AMD EPYC).", "HSE06 single point (6 atoms, 32 k-points): 7 s on 16 vCPUs (AMD EPYC).", "HSE06+SOC single point (6 atoms, 32 k-points): 29 s on 16 vCPUs (AMD EPYC).", "Together these used 15 vCPU-minutes."]}}